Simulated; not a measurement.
{"formula": "BeCdSi2P4", "space_group": "I-4", "property": "phonon spectrum", "method": {"name": "harmonic phonons by finite displacements in r²SCAN", "program": "The DFT code for the forces and phonopy 4.13 for the interpolation, with our own scripts for the force constants and sums", "known_error": "In our tests of r²SCAN on insulators without moments, the highest optical frequency at Γ, without any longitudinal shift, was typically 1.3% from the measured one (91 crystals) and the entropy at 298 K 1.2% (62), with nine in ten within about 6 and 4%, but one soft polar mode was 30% too low."}, "notes": ["The force constants are from frozen waves at 4 distinct wavevectors, on a superlattice that is at least 10 Å across.", "The LO–TO splitting is from Born charges and ε∞ found by perturbation theory with r²SCAN.", "The optical frequencies at Γ are without the shift of the longitudinal modes.", "The sums over the modes are given whether or not the crystal survives to each temperature, and leave out anharmonicity and thermal expansion.", "An instability between the calculated wavevectors could be missed, as could a weak one to a uniform strain.", "The Debye temperature is that of a Debye spectrum with the same mean frequency, and can lie far from the usual one, which rests on the sound waves.", "The dispersion's lines are in the reciprocal axes of the conventional cell, and run from Γ up to the wave that doubles the primitive cell. A point with * is interpolated, which is least sure for the lowest branches, and can make a real mode imaginary. At ζ = 0 the longitudinal modes have their shift for that direction.", "Wavevectors q are in the reciprocal axes of the conventional cell.", "The remaining notes are on the crystal's structure and ground state.", "The gap in r²SCAN is typically 20 to 30% too narrow, by our tests."], "structure": {"cell": {"a": 5.376, "c": 10.466}, "sites": [["Be", "2a", 0, 0, 0], ["Cd", "2c", 0, 0.5, 0.25], ["Si", "2b", 0, 0, 0.5], ["Si", "2d", 0, 0.5, 0.75], ["P", "8g", 0.2257, 0.2668, 0.8856]], "relaxed_in": "r²SCAN", "starting_structure": "a calculated one from the Open Quantum Materials Database"}, "values": {"has_imaginary_modes": false, "highest_frequency_cm-1": 544, "optical_frequencies_at_gamma_cm-1": [109, 109, 120, 222, 222, 240, 298, 298, 315, 337, 339, 385, 427, 443, 443, 462, 462, 494, 500, 500, 519], "highest_longitudinal_frequency_at_gamma_cm-1": 544, "frequencies_at_zone_boundary_cm-1": {"q = (1/2, 1/2, 0)": [71, 76, 80, 126, 133, 149, 178, 197, 266, 289, 290, 311, 330, 363, 381, 438, 452, 461, 478, 480, 488, 493, 506, 507], "q = (0, 0, 1)": [74, 74, 86, 142, 142, 173, 173, 199, 220, 249, 298, 298, 337, 358, 379, 422, 452, 452, 471, 471, 513, 513, 516, 535], "q = (1/2, 0, 1/2)": [78, 91, 94, 134, 162, 186, 206, 217, 231, 263, 290, 292, 330, 340, 371, 417, 451, 457, 464, 486, 488, 496, 508, 520]}, "dispersion_cm-1": {"(ζ, 0, 0)": {"ζ = 0": [0, 0, 0, 109, 109, 120, 222, 222, 240, 298, 300, 315, 337, 339, 385, 427, 443, 444, 462, 462, 494, 500, 519, 535], "ζ = 1/4*": [58, 63, 83, 116, 129, 136, 201, 224, 245, 284, 293, 313, 337, 340, 375, 415, 450, 452, 466, 475, 485, 496, 510, 531], "ζ = 1/2*": [77, 91, 94, 148, 163, 173, 198, 217, 235, 277, 283, 293, 326, 340, 370, 420, 457, 459, 465, 480, 490, 497, 499, 523], "ζ = 3/4*": [79, 83, 90, 152, 160, 173, 182, 199, 235, 260, 291, 296, 330, 341, 375, 420, 457, 461, 472, 480, 499, 506, 512, 520], "ζ = 1": [74, 74, 86, 142, 142, 173, 173, 199, 220, 249, 298, 298, 337, 358, 379, 422, 452, 452, 471, 471, 513, 513, 516, 535]}, "(ζ, ζ, 0)": {"ζ = 0": [0, 0, 0, 109, 109, 120, 222, 222, 240, 298, 300, 315, 337, 339, 385, 427, 443, 444, 462, 462, 494, 500, 519, 535], "ζ = 1/8*": [38, 47, 68, 110, 118, 129, 208, 222, 245, 289, 295, 318, 338, 339, 380, 418, 446, 453, 464, 469, 490, 500, 513, 532], "ζ = 1/4*": [65, 78, 92, 115, 137, 164, 185, 212, 238, 284, 289, 319, 338, 343, 377, 417, 452, 454, 468, 480, 488, 499, 505, 520], "ζ = 3/8*": [75, 80, 85, 123, 155, 156, 170, 197, 252, 287, 290, 312, 334, 356, 381, 427, 452, 458, 475, 483, 491, 499, 501, 507], "ζ = 1/2": [71, 76, 80, 126, 133, 149, 178, 197, 266, 289, 290, 311, 330, 363, 381, 438, 452, 461, 478, 480, 488, 493, 506, 507]}, "(0, 0, ζ)": {"ζ = 0": [0, 0, 0, 109, 109, 120, 222, 222, 241, 298, 298, 315, 337, 347, 385, 429, 443, 443, 462, 462, 494, 500, 500, 544], "ζ = 1/4*": [31, 31, 51, 111, 111, 123, 216, 216, 235, 298, 298, 318, 335, 343, 384, 429, 446, 446, 463, 463, 497, 501, 501, 543], "ζ = 1/2*": [56, 56, 82, 119, 119, 143, 201, 201, 220, 299, 299, 308, 334, 345, 382, 428, 450, 450, 466, 466, 504, 505, 505, 541], "ζ = 3/4*": [70, 70, 87, 132, 132, 183, 184, 184, 208, 278, 298, 298, 336, 353, 380, 424, 452, 452, 470, 470, 510, 510, 512, 537], "ζ = 1": [74, 74, 86, 142, 142, 173, 173, 199, 220, 249, 298, 298, 337, 358, 379, 422, 452, 452, 471, 471, 513, 513, 516, 535]}}, "density_of_states": {"bin_width_cm-1": 40, "percent_of_modes": [0, 7, 7, 8, 8, 5, 4, 10, 8, 4, 4, 14, 18, 2]}, "mean_frequency_cm-1": 314, "mean_frequency_by_element_cm-1": {"Be": 442, "Cd": 115, "Si": 354, "P": 312}, "debye_temperature_of_the_mean_frequency_K": 603, "widest_gap_cm-1": 29, "branch_groups": [{"branches": 3, "range_cm-1": [0, 95], "kinetic_energy_percent": {"Cd": 78, "P": 17}}, {"branches": 11, "range_cm-1": [109, 363], "kinetic_energy_percent": {"P": 68, "Si": 22}}, {"branches": 1, "range_cm-1": [369, 385], "kinetic_energy_percent": {"P": 95}}, {"branches": 9, "range_cm-1": [414, 544], "kinetic_energy_percent": {"Si": 38, "P": 34, "Be": 27}}], "zero_point_energy_meV_per_atom": 58.5, "vibrational_free_energy_meV_per_atom": {"50 K": 58, "100 K": 56, "200 K": 46, "298 K": 29, "600 K": -64, "1000 K": -244}, "vibrational_entropy_J_per_K_mol_atoms": {"50 K": 1.5, "100 K": 5.4, "200 K": 13.9, "298 K": 21.2, "600 K": 36.7, "1000 K": 49.0}, "isochoric_heat_capacity_J_per_K_mol_atoms": {"50 K": 3.3, "100 K": 8.3, "200 K": 16.3, "298 K": 20.2, "600 K": 23.6, "1000 K": 24.4}, "isochoric_specific_heat_at_298_K_J_per_g_K": 0.535, "mean_on_site_force_constant_N_per_m": {"Be": 110, "Cd": 128, "Si": 242, "P": 206}, "rms_displacement_along_one_axis_at_298_K_Å": {"Be": 0.094, "Cd": 0.094, "Si": 0.076, "P": 0.078}, "rms_displacement_along_one_axis_at_0_K_Å": {"Be": 0.07, "Cd": 0.041, "Si": 0.047, "P": 0.047}, "rms_displacement_by_axis_at_298_K_Å": {"Be": {"c": 0.094, "perpendicular to c": 0.094}, "Cd": {"c": 0.097, "perpendicular to c": 0.093}, "Si": {"c": 0.074, "perpendicular to c": 0.077}, "P": {"c": 0.078, "perpendicular to c": 0.078}}}, "ground_state": {"method": "r²SCAN", "program": "dft", "energy_above_hull_meV_per_atom": 48, "magnetic_order": "none"}, "notes_on_the_results": {"notes": ["The zone's boundary is listed only where a wave doubles the cell. The softest mode there has 78% of its kinetic energy on Cd and 18% on P, and moves the atoms mostly perpendicular to c. Cd moves furthest."]}, "run_times": {"this_property": ["r²SCAN single point, 15 runs (8 atoms, 128 k-points): 9 to 17 s each on 4 vCPUs (AMD EPYC), summing to 3.8 min.", "r²SCAN single point, 44 runs (16 atoms, 64 k-points): 8 to 15 s each on 16 vCPUs (AMD EPYC), summing to 7.8 min.", "r²SCAN DFPT permittivity and Born charges with their ground state (8 atoms, 5×5×5 k-mesh, further k-points of its own for the field's response): 13 s on 16 vCPUs (AMD EPYC).", "phonopy, phonon spectrum and thermal properties from given force constants (8 atoms): 3 s on 4 vCPUs (AMD EPYC).", "phonopy, phonon density of states from given force constants (8 atoms): 2 s on 4 vCPUs (AMD EPYC).", "phonopy, phonon dispersion from given force constants (8 atoms): 2 s on 4 vCPUs (AMD EPYC).", "Together these used 2.4 vCPU-hours."]}}